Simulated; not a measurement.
{"formula": "TiCo4Al3", "space_group": "I4/mmm", "property": "Bader charges", "method": {"name": "r²SCAN, with Bader's analysis of the density", "program": "our DFT code", "known_error": "In our tests on over 100 crystals, our DFT code's and VASP's mean charges of an element differed by 0.01 e in the median, and by about 0.3 e at most, in perchlorates, where our DFT code's match a calculation with all the electrons."}, "notes": ["A Bader charge is not an oxidation state: in a salt it's usually smaller, and in an alloy it also counts how the atoms share the space.", "Our own script averages the atoms' charges, and gives any maximum of the density on a bond between two like atoms of a non-metal or metalloid to those atoms.", "Electrons between the atoms, as in an electride, count as an atom's unless the density has a maximum there.", "The remaining notes are on the crystal's structure and ground state.", "r²SCAN puts the magnetic metals Cr, Fe and Co too low in energy beside many of their compounds, so one that has been made can seem unstable, most of all where that element is among its competing phases.", "r²SCAN can give a metal moments that are too large, or that the real one lacks, and can choose the wrong order."], "structure": {"cell": {"a": 4.096, "c": 11.3}, "sites": [["Ti", "2a", 0, 0, 0], ["Co", "8g", 0, 0.5, 0.1262], ["Al", "2b", 0, 0, 0.5], ["Al", "4e", 0, 0, 0.2518]], "relaxed_in": "r²SCAN", "starting_structure": "a calculated one from the Alexandria database"}, "values": {"mean_charges_e": {"Ti": 1.38, "Co": -1.76, "Al": 1.88}, "mean_basin_volumes_Å3": {"Ti": 8.9, "Co": 17.3, "Al": 5.6}}, "ground_state": {"method": "r²SCAN", "program": "our DFT code", "energy_above_hull_meV_per_atom": 14, "magnetic_order": "antiferromagnetic"}, "run_times": {"this_property": ["Our DFT code, r²SCAN single point with Bader charges (8 atoms, 864 k-points, spin-polarised): 1.8 min on 4 vCPUs (AMD EPYC)."]}}